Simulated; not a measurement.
{"formula": "W3TeO12", "space_group": "P1", "property": "spin–orbit splittings at the band edges", "method": {"name": "r²SCAN with spin–orbit coupling", "program": "dft", "known_error": "In our tests on 11 semiconductors with no atom heavier than tellurium, r²SCAN's split-off energies were typically 5% under the measured ones (in Carrier and Wei, arXiv:cond-mat/0403409), while its gaps are usually too narrow, and its spin splittings have had only one test against measurement (Sakano et al., arXiv:1205.3005)."}, "notes": ["The bands, and so the gap, were made self-consistent with spin–orbit coupling, with no atom moved.", "Coordinates of k are in the reciprocal axes of the conventional cell.", "The remaining notes are on the crystal's structure and ground state.", "The gap in r²SCAN is typically 20 to 30% too narrow, by our tests."], "structure": {"cell": {"a": 5.147, "b": 5.312, "c": 7.391, "alpha": 87.63, "beta": 89.99, "gamma": 89.99}, "sites": [["W", "1a", 0, 0, 0], ["W", "1a", 0.0048, 0.0465, 0.4999], ["W", "1a", 0.4928, 0.5005, 0.0239], ["Te", "1a", 0.4984, 0.5456, 0.5237], ["O", "1a", 0.0888, 0.0458, 0.2665], ["O", "1a", 0.2, 0.3328, 0.9785], ["O", "1a", 0.207, 0.7552, 0.5687], ["O", "1a", 0.2891, 0.2526, 0.5677], ["O", "1a", 0.2993, 0.8332, 0.9754], ["O", "1a", 0.4083, 0.5448, 0.2713], ["O", "1a", 0.5927, 0.5396, 0.7735], ["O", "1a", 0.7047, 0.2388, 0.066], ["O", "1a", 0.7095, 0.8349, 0.4736], ["O", "1a", 0.7893, 0.3345, 0.4745], ["O", "1a", 0.7969, 0.7386, 0.0647], ["O", "1a", 0.9082, 0.0383, 0.768]], "relaxed_in": "r²SCAN", "starting_structure": "a calculated one from the Materials Project"}, "values": {"r²SCAN_gap_without_the_coupling_eV": 2.34, "r²SCAN_gap_with_the_coupling_eV": 2.32, "valence_top_at": "near k = (0, 0, 0.17)", "conduction_bottom_at": "near k = (0.49, 0.49, −0.04)", "valence_spin_splitting_meV": 2, "valence_spin_splitting_coefficient_α_eV_Å": "under 0.05", "conduction_spin_splitting_meV": 27, "conduction_spin_splitting_coefficient_α_eV_Å": 0.35}, "ground_state": {"method": "r²SCAN", "program": "dft", "energy_above_hull_meV_per_atom": 15, "magnetic_order": "none"}, "notes_on_the_results": {"notes": ["Without the coupling, neither edge is a threefold level that lies clear of the other bands, so no split-off energy is given.", "Spins at the valence edge: the band's two branches lie 2.1 meV apart. The edge lies 0.142 Å⁻¹ from Γ, where time reversal makes them meet, and under 1 meV higher than the band there. Near Γ they have no splitting that is linear in k, or one with a coefficient under 0.05 eV Å. The fit gives about 0.011, which is too small to be resolved here.", "Spins at the conduction edge: the band's two branches lie 27 meV apart. The edge lies 0.039 Å⁻¹ from the zone-boundary point k = (0.5, 0.5, 0), where time reversal makes them meet, and 7.3 meV lower than the band there. Near that point they part by 2αk, with a linear coefficient α of 0.35 eV Å roughly along [1 2 3], 0.09 roughly along [0 3 −1], and next to nothing at right angles to both. The spins keep mostly to one axis, roughly along [2 2 3]. Their component along it makes up 93% of their squared length, with each direction of k weighted by its splitting squared. Rashba's pattern makes up 5% of the spins' squared length, with the same weights."]}, "run_times": {"this_property": ["r²SCAN+SOC single point with band energies (16 atoms, 54 k-points, with a search for the band edges over many further k-points): 51 s on 16 vCPUs (AMD EPYC)."]}}